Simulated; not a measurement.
{"formula": "Y3ZnGa", "space_group": "Cmcm", "property": "Bader charges", "method": {"name": "r²SCAN, with Bader's analysis of the density", "program": "our DFT code", "known_error": "In our tests on over 100 crystals, our DFT code's and VASP's mean charges of an element differed by 0.01 e in the median, and by about 0.3 e at most, in perchlorates, where our DFT code's match a calculation with all the electrons."}, "notes": ["Sites are numbered by element in the order of the structure's list, and are given only where an element's atoms differ by 0.05 e or more.", "A Bader charge is not an oxidation state: in a salt it's usually smaller, and in an alloy it also counts how the atoms share the space.", "Our own script averages the atoms' charges, and gives any maximum of the density on a bond between two like atoms of a non-metal or metalloid to those atoms."], "caution": "Some of these results are doubtful; see the notes after them.", "structure": {"cell": {"a": 5.04, "b": 19.464, "c": 5.079}, "sites": [["Y", "4c", 0, 0.0672, 0.25], ["Y", "4c", 0, 0.2497, 0.25], ["Y", "4c", 0, 0.432, 0.25], ["Zn", "4c", 0, 0.8429, 0.25], ["Ga", "4c", 0, 0.6598, 0.25]], "relaxed_in": "r²SCAN", "starting_structure": "a calculated one from the Alexandria database"}, "values": {"mean_charges_e": null}, "ground_state": {"method": "r²SCAN", "program": "our DFT code", "energy_above_hull_meV_per_atom": 54, "magnetic_order": "antiferromagnetic"}, "notes_on_the_results": {"notes": ["A run for this analysis departs from the ground state's: a moment differs by 0.29 μB. So one of the two isn't converged, or they are in different states. For that reason its figures, which follow, don't count as the crystal's values.", "Bader charges, in e, as each element's mean: Y +1.15, Zn −1.40 and Ga −1.83.", "The density has maxima away from the nuclei, whose 0.22 electrons per formula unit belong to no atom.", "Where an element's atoms differ, their charges by site are: Y1 +1.03, Y2 +1.45 and Y3 +0.96.", "The atoms' regions have mean volumes, in Å³, of: Y 21.0, Zn 27.8 and Ga 31.6.", "The remaining notes are on the crystal's structure and ground state.", "Only some starts reach its moments, and DFT often gives such a metal moments that the real one lacks, so this one's may not be real."]}, "run_times": {"this_property": ["Our DFT code, r²SCAN single point with Bader charges, 2 runs (20 atoms, 192 k-points, spin-polarised): 2.2 to 2.3 min each on 16 vCPUs (AMD EPYC)."]}}